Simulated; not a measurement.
{"formula": "Zr2N", "space_group": "R-3m", "property": "band gap", "method": {"name": "HSE06, without phonons or spin–orbit coupling", "program": "dft", "known_error": "In our tests HSE06 left no gap in two magnets that are measured to have one of about 1 eV or more."}, "notes": ["The calculation keeps the crystal's symmetry, so it could miss a gap that needs orbitals or charges to order, or atoms to pair."], "caution": "The crystal's structure or ground state is in some doubt; see the notes after the results.", "values": {"band_gap_eV": 0.0, "sizes_of_the_largest_moments_within_atomic_spheres_μB": {"Zr": 0.14}}, "structure": {"cell": {"a": 3.28, "c": 15.842}, "sites": [["Zr", "6c", 0, 0, 0.2549], ["N", "3a", 0, 0, 0]], "relaxed_in": "r²SCAN", "starting_structure": "a calculated one from the Alexandria database"}, "ground_state": {"method": "r²SCAN", "program": "dft", "energy_above_hull_meV_per_atom": 76, "band_gap_eV": 0.0, "magnetic_order": "antiferromagnetic"}, "notes_on_the_results": {"notes": ["The remaining notes are on the crystal's structure and ground state.", "The crystal lies 76 meV per atom above another structure of this formula, one from the Materials Project in space group P4_2/mnm.", "Only some starts reach its moments, and DFT often gives such a metal moments that the real one lacks, so this one's may not be real."]}, "run_times": {"this_property": ["HSE06 single point with band energies (6 atoms, 169 k-points, bands at 6 k-points, spin-polarised): 20 s on 16 vCPUs (AMD EPYC)."]}}